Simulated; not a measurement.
{"formula": "LiCaAlF6", "space_group": "P-31c", "property": "large polarons", "method": {"name": "r²SCAN, by Fröhlich's model and Feynman's solution of it, from the band masses, the Born charges and the vibrations at Γ", "program": "dft", "known_error": "In our tests on six simple semiconductors and halides, the electrons' coupling lay within 20% of the value that follows from measurements in five (listed by Devreese, arXiv:cond-mat/0004497) and was half of it in CuCl (whose measured phonon we took from memory), and holes, edges of d or f bands and compounds of Pb, Bi or Po weren't tested."}, "notes": ["Masses are in electron masses, at the polar phonons' energy from each band edge, and α is the Fröhlich coupling. The model leaves out short-range forces, which can trap a carrier whatever its α.", "Here k is in the reciprocal vectors of the cell that is given.", "The remaining notes are on the crystal's structure and ground state.", "The gap of a halide in r²SCAN is typically 25 to 35% too narrow, by our tests."], "structure": {"cell": {"a": 4.987, "c": 9.653}, "sites": [["Li", "2c", "1/3", "2/3", 0.25], ["Ca", "2b", 0, 0, 0], ["Al", "2d", "2/3", "1/3", 0.25], ["F", "12i", 0.0284, 0.3755, 0.6434]], "relaxed_in": "r²SCAN", "starting_structure": "a measured one from the Crystallography Open Database"}, "values": {"electron_frohlich_coupling": 4.01, "electron_polaron_binding_meV": 262, "electron_polaron_mass_m_e": 1.5, "hole_frohlich_coupling": 22.9, "hole_polaron_binding_meV": null, "hole_polaron_mass_m_e": null, "mean_longitudinal_polar_phonon_meV": 62}, "ground_state": {"method": "r²SCAN", "program": "dft", "energy_above_hull_meV_per_atom": 0, "magnetic_order": "none"}, "notes_on_the_results": {"notes": ["ε∞ is 1.99 and ε₀ is 6.17, and 1/ε∞ − 1/ε₀, as a mean over directions, is 0.341. The longitudinal polar modes that screen most lie between 26 and 88 meV. One mean stands for them only roughly.", "Electrons, at Γ: the conductivity mass is 0.60, and α uses ⟨√m⟩² = 0.59. Summed over the polar modes, α is 4.01, and with a mean phonon of 62 meV the length √(ħ/2mω) is 10.2 Å. The polaron is bound by 262 meV, and its mass is 1.5.", "Holes, at a point near k = (0.24, 0.19, 0.04): the conductivity mass is 26, and α uses ⟨√m⟩² = 19. Summed over the polar modes, α is 22.90, and with a mean phonon of 62 meV the length √(ħ/2mω) is 1.8 Å. The polaron is bound by 3620 meV, and its mass is 160000. With the band's anisotropy, the coupling adds to the polaron's mass, to first order, as α = 26.78 would in a round band. By direction and band, the masses run from about 8.0 to 70 or more, so one mass stands for them only roughly. The polaron's binding and mass count as no value, since so strongly coupled a carrier may well trap itself and hop, which a large polaron's model doesn't describe. Many carriers would lie further from the edge than the band was followed, so the conductivity mass and the polaron's mass are rough.", "Each band within 0.12 eV of an edge is calculated out to 0.4 Å⁻¹ from it, and interpolated smoothly between the calculated directions. The conductivity mass is from the carriers' mean squared speed in those bands, by Boltzmann's weights. Their kT is set to two fifths of the phonons' energy, so that a parabolic band's current would be carried at that energy.", "For the coupling and the range of masses, a band is taken as a parabola in each direction, which understates α and the polaron's mass where it flattens further out. Where it doesn't reach the phonons' energy, the parabola is fitted where it comes nearest to that, and is rough. In the coupling, a split-off band counts by its Boltzmann factor at 300 K, or is left out if it's over 0.04 eV away and flat in some direction. A polaron's mass is the conductivity mass times the factor that Feynman's whole solution gives for the ellipsoid that best fits its band."]}, "run_times": {"this_property": ["r²SCAN DFPT Γ-point phonons, permittivity and Born charges with their ground state (18 atoms, 48 k-points, further k-points of its own for the field's response): 36 s on 16 vCPUs (AMD EPYC).", "r²SCAN single point with band energies, 2 runs (18 atoms, 48 k-points): 7 s (bands at 56 k-points) and 21 s (bands at 393 k-points) on 16 vCPUs (AMD EPYC).", "r²SCAN single point with band energies, 2 runs (18 atoms, 48 k-points): 5 s (bands at 1 k-point) and 15 s (bands at 8 k-points) on 4 vCPUs (Intel Xeon).", "Together these used 18 vCPU-minutes."]}}